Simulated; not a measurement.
{"formula": "Ta6Cr7", "space_group": "R-3m", "property": "relaxed structure and formation energy", "method": {"name": "r²SCAN", "program": "dft", "known_error": "On alloys and other crystals with few anions or none in our tests, it missed measured formation enthalpies by 0.05 eV per atom and volumes by 1.5% on average. Its competing phases and elements may have used any of our builds. Put on one zero, their energies agreed within 0.13 meV per atom in nine of ten, but about one magnetic run in fifty ended in another state."}, "notes": ["A learned potential took the relaxation's first steps, and DFT finished it. No distortion of lower symmetry was looked for, except any that an order of spins or orbitals brings, so the crystal may be unstable against one.", "The values with spin–orbit coupling rest on a further run, with no atom moved. All the others leave it out.", "The hull is built from a list of measured and predicted phases of these elements, in the same method. Most of those were relaxed by a learned potential and then loosely by DFT, which in a few left the potential's cell as it was.", "In our tests the cohesive energies of 22 transition metals missed by 0.4 eV per atom on average, and a compound carries its elements' errors in proportion.", "The states at the Fermi level are averaged over about 0.1 eV.", "A label such as Ta1 counts that element's sites, in the structure's order.", "The formation energy is relative to bcc Ta and antiferromagnetic bcc Cr.", "Our list of phases has no other structure of this formula, so none was compared.", "r²SCAN puts the magnetic metals Cr, Fe and Co too low in energy beside many of their compounds, so one that has been made can seem unstable, most of all where that element is among its competing phases. In our tests, the formation energies of CoSb, Co₂P, Zr₂Co, HfCo₂, FeGe, FeSi and Cr₃Si lay about 0.1 to 0.2 eV per atom above measured ones, but those of Pt's alloys with Cr or Fe (CrPt₃, FePt, FePt₃ and Fe₃Pt) lay about as far below.", "This is the lowest state found from 16 collinear starts."], "values": {"formation_energy_eV_per_atom": 0.059, "energy_above_hull_meV_per_atom": 63, "cohesive_energy_eV_per_atom": 5.49, "band_gap_eV": 0.0, "states_at_fermi_level_per_eV_per_atom": 0.79, "unenhanced_sommerfeld_coefficient_mJ_per_K2_per_mol_of_atoms": 1.86, "density_g_per_cm3": 12.72, "volume_Å3_per_atom": 14.55, "magnetic_order": "none", "formation_energy_with_spin_orbit_eV_per_atom": 0.053, "band_gap_with_spin_orbit_eV": 0.0, "states_at_fermi_level_with_spin_orbit_per_eV_per_atom": 0.8, "dimensions_of_bonding": 3, "is_polar": false, "nearest_neighbours_Å": {"Cr–Cr": 2.41, "Ta–Ta": 2.64}, "neighbours": {"Ta1": "9 Ta (3 at 2.82, 3 at 3.10 and 3 at 3.12 Å) and 6 Cr (3 at 2.91 and 3 at 2.95 Å)", "Ta2": "4 Ta (1 at 2.81 and 3 at 2.96 Å) and 12 Cr (6 at 2.85 and 6 at 2.90 Å)", "Ta3": "8 Ta at 2.64 to 3.12 Å and 6 Cr at 2.74 Å", "Cr1": "6 Cr at 2.47 Å and 6 Ta at 2.85 Å [icosahedron]", "Cr2": "5 Cr (2 at 2.41, 2 at 2.46 and 1 at 2.47 Å) and 7 Ta at 2.74 to 2.95 Å [icosahedron]"}, "lowest_mixture_of_other_formulas": [{"formula": "Cr", "share_of_atoms": 0.538}, {"formula": "Ta", "space_group": "P-42_1m", "share_of_atoms": 0.462, "formation_energy_eV_per_atom": -0.01, "lies_below_the_elements_reference": true, "structure_is_from": "the Materials Project"}], "energy_above_that_mixture_meV_per_atom": 63}, "structure": {"cell": {"a": 4.879, "c": 27.536}, "sites": [["Ta", "6c", 0, 0, 0.1672], ["Ta", "6c", 0, 0, 0.3501], ["Ta", "6c", 0, 0, 0.4521], ["Cr", "3a", 0, 0, 0], ["Cr", "18h", 0.1649, 0.8351, 0.7401]], "relaxed_in": "r²SCAN", "before_relaxation": {"source": "a calculated one from the Open Quantum Materials Database", "space_group": "R-3m", "cell": {"a": 4.886, "c": 27.591}, "sites": [["Ta", "6c", 0, 0, 0.1671], ["Ta", "6c", 0, 0, 0.3499], ["Ta", "6c", 0, 0, 0.452], ["Cr", "3a", 0, 0, 0], ["Cr", "18h", 0.165, 0.835, 0.7401]]}}, "notes_on_the_results": {"notes": ["The relaxed crystal is itself among the listed phases, one from OQMD."]}, "run_times": {"relaxation_and_ground_state": ["The learned potential PET-OMat, first guess at the structure, which DFT may not use (13 atoms): 7 s on 4 vCPUs (AMD EPYC).", "r²SCAN single point, 8 runs: from 7 s (13 atoms, 256 k-points, light settings) to 14 min (26 atoms, 128 k-points, spin-polarised, light settings) on 4 vCPUs, summing to 27 min.", "r²SCAN relaxation (13 atoms, 256 k-points, 6 steps): 16 s on 4 vCPUs (AMD EPYC 9R45).", "r²SCAN single point, 5 runs (13 atoms, 256 k-points, spin-polarised, light settings): 23 to 62 s each on 4 vCPUs (AMD EPYC), summing to 3.2 min.", "r²SCAN single point, 14 runs (spin-polarised): from 10 s to 53 s (both of those: 13 atoms, 256 k-points, light settings) on 16 vCPUs (AMD EPYC), summing to 6.5 min.", "r²SCAN relaxation, 6 runs (spin-polarised): from 31 s (13 atoms, 242 k-points, 7 steps) to 80 s (13 atoms, 242 k-points, 9 steps) on 16 vCPUs (AMD EPYC), summing to 5.5 min.", "r²SCAN single point with band energies (13 atoms, 256 k-points, bands at 150 k-points): 11 s on 16 vCPUs (AMD EPYC).", "r²SCAN single point with density of states (13 atoms, 108 k-points, 864-point k-mesh for the density of states): 10 s on 4 vCPUs (AMD EPYC 9R45).", "r²SCAN+SOC single point with density of states (13 atoms, 108 k-points, 864-point k-mesh for the density of states): 24 s on 16 vCPUs (Intel Xeon).", "Together these used 5.4 vCPU-hours."]}}